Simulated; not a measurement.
{"series": "The step along [011] on Ni(100)", "what_changes": "the terraces' width", "about": "These values are gathered from the members' own records, and the series may have further members that aren't given here. A pair of members is compared in the methods that have both. The methods disagree on it if two put it in opposite orders, each by more than any stated margin, and it's otherwise too close to tell if one is within that margin. Signs are counted likewise. A percentage is null where the mean size is within the margin. Agreement between methods doesn't show that they're right.", "quantities": [{"quantity": "the step's energy, in meV/Å", "methods_and_checks": ["Single points in VASP on PBEsol's structures, each stretched to the method's own bulk lattice, at 0 K and with no reconstruction. The slabs are about 18 Å thick, with 0.3 eV of smearing. The method missed our check against 13 measured step energies: r²SCAN+rVV10 was within 20% on Cu, Ag, Pt and Pb, but far off on TiN(111) and Nb(110). Its dipoles were 28% and 76% under two measured ones."], "members": [{"member": "3.7 Å, on (3 -1 1)", "r²SCAN+rVV10": 78.3, "PBEsol": 88.6, "RPBE": 65.4, "LDA": 94.5}, {"member": "6.1 Å, on (5 -1 1)", "r²SCAN+rVV10": 73.9, "PBEsol": 85.7, "RPBE": 63.2, "LDA": 90.4}, {"member": "8.6 Å, on (7 -1 1)", "r²SCAN+rVV10": 74.3, "PBEsol": 84.8, "RPBE": 63.2, "LDA": 90.1}, {"member": "13.5 Å, on (11 -1 1)", "r²SCAN+rVV10": 73.2, "PBEsol": 85.7, "RPBE": 64.0, "LDA": 90.3}], "agreement": {"margin": 3.0, "all methods": {"on_each_member's_sign": {"agree": 4, "disagree": 0}, "on_each_pair's_order": {"agree": 0, "disagree": 0, "too_close_to_tell": 6}}, "PBEsol against r²SCAN+rVV10": {"on_each_member's_sign": {"agree": 4, "disagree": 0}, "on_each_pair's_order": {"agree": 1, "disagree": 0, "too_close_to_tell": 5}, "mean_difference": 11.3, "mean_absolute_difference_as_percent_of_the_mean_size": 15.0, "mean_absolute_difference_in_changes_between_members_as_percent_of_their_mean_size": null}, "RPBE against r²SCAN+rVV10": {"on_each_member's_sign": {"agree": 4, "disagree": 0}, "on_each_pair's_order": {"agree": 0, "disagree": 0, "too_close_to_tell": 6}, "mean_difference": -11.0, "mean_absolute_difference_as_percent_of_the_mean_size": 14.6, "mean_absolute_difference_in_changes_between_members_as_percent_of_their_mean_size": null}, "LDA against r²SCAN+rVV10": {"on_each_member's_sign": {"agree": 4, "disagree": 0}, "on_each_pair's_order": {"agree": 3, "disagree": 0, "too_close_to_tell": 3}, "mean_difference": 16.4, "mean_absolute_difference_as_percent_of_the_mean_size": 21.9, "mean_absolute_difference_in_changes_between_members_as_percent_of_their_mean_size": null}}}, {"quantity": "the step's dipole, in debye for each period", "methods_and_checks": ["Single points in VASP on PBEsol's structures, each stretched to the method's own bulk lattice, at 0 K and with no reconstruction. The slabs are about 18 Å thick, with 0.3 eV of smearing. The method missed our check against 13 measured step energies: r²SCAN+rVV10 was within 20% on Cu, Ag, Pt and Pb, but far off on TiN(111) and Nb(110). Its dipoles were 28% and 76% under two measured ones."], "members": [{"member": "3.7 Å, on (3 -1 1)", "r²SCAN+rVV10": 0.123, "PBEsol": 0.064, "RPBE": 0.065, "LDA": 0.057}, {"member": "6.1 Å, on (5 -1 1)", "PBEsol": 0.071, "RPBE": 0.072, "LDA": 0.067}, {"member": "8.6 Å, on (7 -1 1)", "PBEsol": 0.069, "RPBE": 0.069, "LDA": 0.066}, {"member": "13.5 Å, on (11 -1 1)", "PBEsol": 0.071, "RPBE": 0.071, "LDA": 0.068}]}]}